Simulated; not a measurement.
{"title": "On LaCl₃(10-10), one La atom takes 3 CH₃ in exchange for the surface's halide", "sort": "ligand exchange", "process": "A model of a step in thermal atomic layer etching. Materials and reagents are varied systematically, so this pair needn't be a known or workable etch.", "surface": "LaCl₃(10-10). The reacting atom is one of the top La atoms, chosen for its low coordination. It starts with 8 Cl as neighbours, of which no Cl is terminal.", "notation": "Each energy is that of its equation's right side less the left, so it's negative where energy is released. What isn't in square brackets is a gas.", "series": [{"series": "On LaCl₃(10-10), one La atom takes 3 of an anionic ligand in exchange for the surface's halide", "what_changes": "the ligand", "here": "CH₃"}, {"series": "On LaCl₃(10-10), one La atom takes one CH₃ after another", "what_changes": "their number", "here": 3}, {"series": "On chlorides, heavier halides and chlorinated surfaces, a metal atom takes as many CH₃ as its valence", "what_changes": "the surface", "here": "LaCl₃(10-10)"}], "method": {"slab": "The slab was cut from the crystal, at r²SCAN+rVV10's lattice, as a stoichiometric and nonpolar one whose ending the learned potential PET-MAD chose. Both its sides were relaxed in r²SCAN+rVV10 before its lowest atoms were held. For this record DFT relaxed all but the 24 held atoms of the slab's 96 (La₂₄Cl₇₂), in a periodic cell of 14.92 by 15.09 Å at 60° (1.96 nm²) that is 32.5 Å high.", "dft": "Plane-wave PAW DFT in our DFT code, with a cutoff of 570 eV (around which the plane waves fade out), the Γ point alone, Gaussian smearing of 0.02 eV and a dipole correction. Each gas is one molecule in a box, at the same cutoff. Structures were converged on r²SCAN+rVV10's own forces, to 0.03 eV/Å unless a doubt says otherwise, by our optimiser, in which a learned potential only chooses the next point. Each energy is then a single point with a search for lower electronic states, magnetic ones included. The values in HSE06-D3(BJ), rev-vdW-DF2, RPBE and ωB97M-V are such single points on r²SCAN+rVV10's structures, and not those methods' own minima or saddles. RPBE has no dispersion term, so can put a state that dispersion binds, as it does a large adsorbed molecule, far too high.", "search": "Each changed surface was searched with the potential PET-MAD-S 1.6, learned from r²SCAN without spin, with D3(BJ) added, in 432 to 480 relaxations from random starts, short hot dynamics, ligands placed anew and hops of anions. Only forms in which every ligand is whole and bonded to the reacting atom, and no other metal atom has moved by over 1.6 Å, were counted. Those counts include a deeper search, from new starts and with more moves of anions, for the surface with 2 CH₃ on its La atom and 2 Cl fewer, the surface with 3 CH₃ on its La atom and 3 Cl fewer and the surface without its La atom and 3 Cl. The vacancy was also searched without the limit on moves, which gained 0.1 eV at most. Molecules' shapes and spins were searched with the learned potential OrbMol-v2. DFT relaxed the lowest one or few of each, and its own lowest is given. A lower form may exist.", "crystal": "The bulk crystal is LaCl₃ in the space group P6_3/m, relaxed in r²SCAN+rVV10, with a 4×4×5 mesh of k-points."}, "known_errors": ["This sort missed our check against the temperatures at which chlorosilanes and TiCl₄ begin to etch fluoride powders, which tests only an order. Over 17 cases, the energy of an atom's whole removal from one flat face in r²SCAN+rVV10 put 28 of 38 like pairs (74%) in the measured order, where the mark was 75% and chance gives 50%. Those cases rest on seven slabs, and no other ligand or sort of surface was tested.", "A search with twice the effort and another seed led DFT to a form of one of the changed surfaces over 0.1 eV lower in 11 of 46 repeated cases (by up to 1.33 eV). Those repeats were made without any deeper search. On halides, slabs with 1.5 to 2.1 times the atoms changed 12 cases' energies by 0.076 eV on average (2.1% of their mean size), and by at most 0.22. VASP, on the same structures and where it found the same total moments, changed 26 cases' energies by 0.035 eV on average (1.3% of their mean size), and by at most 0.18. A finer k-mesh changed 24 cases' energies by 0.007 eV on average (0.2% of their mean size), and by at most 0.08.", "With two or more ligands on the atom, one search alone can miss a far lower form. ", "Molecules and crystals passed our check of the changes between like cases, against measured or tabulated enthalpies, which include the vibrations that these energies lack. r²SCAN+rVV10's mean errors, with their shares of the enthalpies' mean size, were 0.17 eV (5%) for 19 sublimations of halides, 0.10 eV (9%) for 13 gaseous dimers and adducts, 0.31 eV (33%) for 9 gas reactions that each exchange two to four F for Cl (half of it from InF₃ alone) and 0.33 eV (35%) for 4 reactions that form gaseous acetylacetonates. In the first two groups its values mostly lie above the enthalpies. On r²SCAN+rVV10's structures the four shares were 4, 8, 50 and 52% in HSE06-D3(BJ); 11, 10, 39 and 46% in rev-vdW-DF2; 43, 42, 41 and 53% in RPBE; 4, 5, 35 and 24% in ωB97M-V.", "Energies are electronic ones, extrapolated to no smearing, with no zero-point, thermal or entropy terms and no spin–orbit coupling. They hold for this slab and coverage, and the slab's size wasn't varied for this case.", "These are differences between minima. No barrier was calculated, nor any decomposition of the ligands, and each gas is the one written molecule, though some would condense or form larger ones."], "values": [{"quantity": "energy to take up the last ligand from its acid", "definition": "[the surface with 2 CH₃ on its La atom and 2 Cl fewer] + CH₄ → [the surface with 3 CH₃ on its La atom and 3 Cl fewer] + HCl", "eV": {"r²SCAN+rVV10": 3.47, "HSE06-D3(BJ)": 3.43, "rev-vdW-DF2": 3.36, "RPBE": 3.35, "ωB97M-V": 3.45}, "agreement": "The 4 methods with dispersion agree on the sign, and span 0.11 eV, or 3% of r²SCAN+rVV10's value. RPBE, without dispersion, has the same sign as r²SCAN+rVV10."}, {"quantity": "energy for the atom to leave with its ligands", "definition": "[the surface with 3 CH₃ on its La atom and 3 Cl fewer] → [the surface without its La atom and 3 Cl] + La(CH₃)₃", "eV": {"r²SCAN+rVV10": 3.89, "HSE06-D3(BJ)": 3.95, "rev-vdW-DF2": 3.48, "RPBE": 1.15, "ωB97M-V": 4.39}, "agreement": "The 4 methods with dispersion agree on the sign, and span 0.91 eV, or 23% of r²SCAN+rVV10's value. RPBE, without dispersion, has the same sign as r²SCAN+rVV10."}, {"quantity": "energy for the atom to leave as its plain halide", "definition": "[the starting surface] → [the surface without its La atom and 3 Cl] + LaCl₃", "eV": {"r²SCAN+rVV10": 4.93, "HSE06-D3(BJ)": 5.1, "rev-vdW-DF2": 4.51, "RPBE": 2.21, "ωB97M-V": 5.44}, "agreement": "The 4 methods with dispersion agree on the sign, and span 0.93 eV, or 19% of r²SCAN+rVV10's value. RPBE, without dispersion, has the same sign as r²SCAN+rVV10."}, {"quantity": "energy of the whole removal from this site", "definition": "[the starting surface] + 3 CH₄ → [the surface without its La atom and 3 Cl] + La(CH₃)₃ + 3 HCl", "eV": {"r²SCAN+rVV10": 13.36, "HSE06-D3(BJ)": 13.35, "rev-vdW-DF2": 12.61, "RPBE": 10.26, "ωB97M-V": 13.8}, "agreement": "The 4 methods with dispersion agree on the sign, and span 1.19 eV, or 9% of r²SCAN+rVV10's value. RPBE, without dispersion, has the same sign as r²SCAN+rVV10."}, {"quantity": "energy of the whole removal from the bulk crystal", "definition": "[one La atom's share of the bulk crystal] + 3 CH₄ → La(CH₃)₃ + 3 HCl", "eV": {"r²SCAN+rVV10": 11.92, "HSE06-D3(BJ)": 11.9, "rev-vdW-DF2": 11.29, "RPBE": 9.55, "ωB97M-V": 12.16}, "agreement": "The 4 methods with dispersion agree on the sign, and span 0.87 eV, or 7% of r²SCAN+rVV10's value. RPBE, without dispersion, has the same sign as r²SCAN+rVV10."}], "notes": ["In the search for the surface with 2 CH₃ on its La atom and 2 Cl fewer, the learned potential met a form 2.19 eV below its own lowest, in which a ligand broke up or bonded to another atom than a metal's, and which DFT didn't calculate. That potential is unreliable where electrons pass to such a metal: it put a hydride on ZrF₄ 2.2 eV lower with its H moved to an F, which in r²SCAN+rVV10 is 2.7 eV higher.", "With 2 CH₃, a form with a ligand on a neighbouring atom may lie lower.", "In the search for the surface with 3 CH₃ on its La atom and 3 Cl fewer, the learned potential met a form 2.37 eV below its own lowest, in which a ligand broke up or bonded to another atom than a metal's, and which DFT didn't calculate. That potential is unreliable where electrons pass to such a metal: it put a hydride on ZrF₄ 2.2 eV lower with its H moved to an F, which in r²SCAN+rVV10 is 2.7 eV higher.", "With 3 CH₃, a form with a ligand on a neighbouring atom may lie lower."], "states": {"about": "All of these are r²SCAN+rVV10's, unless a key names another method. An atom's number is its place in the cell, and a bonded neighbour is any atom within about 1.3 times the sum of the covalent radii. A slab's gap and edges are those of the whole thin slab at its k-points, surface states and underside included, so they aren't the material's own. Where a molecule has no bound empty level, its LUMO is a state of its box. The dipole is the whole cell's, and is positive where its positive end is on top. Numbers differ from state to state. Positions are those of the reacting atom, its ligands and their bonded neighbours, or of the atoms around a vacancy, with the vacuum along +z.", "each": [{"state": "the starting surface", "formula": "La₂₄Cl₇₂", "bonded_neighbours_Å": {"La22": "8 Cl at 2.87 to 3.00"}, "bonds_that_tie_it_to_the_surface_Å": {"La22": [2.87, 2.87, 2.89, 2.93, 2.95, 2.95, 3.0, 3.0]}, "bader_charges_e": {"La22": 2.14}, "gap_eV": {"r²SCAN+rVV10": 4.34, "HSE06-D3(BJ)": 5.71}, "band_edges_from_the_vacuum_eV": {"r²SCAN+rVV10": {"highest_filled": -8.01, "lowest_empty": -3.68}, "HSE06-D3(BJ)": {"highest_filled": -8.57, "lowest_empty": -2.87}}, "dipole_e_Å": -0.01, "positions_Å": "La22 11.19 1.09 16.20; Cl56 10.42 -1.09 14.37; Cl57 13.23 -1.09 16.48; Cl65 12.98 1.09 13.88; Cl75 10.42 3.28 14.37; Cl76 13.23 3.28 16.48; Cl77 8.31 1.09 15.90; Cl85 10.32 -1.09 17.85; Cl89 10.31 3.28 17.85"}, {"state": "the surface with 2 CH₃ on its La atom and 2 Cl fewer", "formula": "La₂₄C₂H₆Cl₇₀", "other_starts_relaxed_by_dft_lie_higher_by_eV": [0.0, 0.01, 0.01], "bonded_neighbours_Å": {"La22": "C95 2.75, C99 2.81, Cl77 2.90, Cl65 2.93, Cl75 2.94, Cl56 2.96, Cl57 3.01, Cl76 3.01"}, "bonds_that_tie_it_to_the_surface_Å": {"La22": [2.9, 2.93, 2.94, 2.96, 3.01, 3.01]}, "ligands'_bonds_to_metal_atoms_Å": ["CH₃: C95–La20 2.75, C95–La22 2.75", "CH₃: C99–La14 2.68, C99–La22 2.81"], "rise_from_its_starting_place_Å": -0.05, "bader_charges_e": {"La22": 2.1, "C95": -0.52, "C99": -0.52, "sum over the ligands": -1.23}, "gap_eV": {"r²SCAN+rVV10": 3.25, "HSE06-D3(BJ)": 4.58}, "dipole_e_Å": 0.35}, {"state": "the surface with 3 CH₃ on its La atom and 3 Cl fewer", "formula": "La₂₄C₃H₉Cl₆₉", "other_starts_relaxed_by_dft_lie_higher_by_eV": [0.16, 0.18, 0.18], "bonded_neighbours_Å": {"La22": "C98 2.55, C94 2.71, C102 3.04, H103 2.59, H96 2.68, Cl65 2.93, Cl75 2.95, Cl76 2.95, Cl56 3.09, Cl57 3.16"}, "bonds_that_tie_it_to_the_surface_Å": {"La22": [2.93, 2.95, 2.95, 3.09, 3.16]}, "ligands'_bonds_to_metal_atoms_Å": ["CH₃: C94–La20 2.67, C94–La22 2.71", "CH₃: C98–La22 2.55", "CH₃: C102–La16 2.94, C102–La20 2.95, C102–La22 3.04"], "rise_from_its_starting_place_Å": 0.03, "bader_charges_e": {"La22": 2.05, "C94": -0.54, "C98": -0.45, "C102": -0.48, "sum over the ligands": -1.9}, "gap_eV": {"r²SCAN+rVV10": 2.37, "HSE06-D3(BJ)": 3.8}, "band_edges_from_the_vacuum_eV": {"r²SCAN+rVV10": {"highest_filled": -5.88, "lowest_empty": -3.51}, "HSE06-D3(BJ)": {"highest_filled": -6.41, "lowest_empty": -2.61}}, "dipole_e_Å": 0.29, "positions_Å": "La16 14.87 3.28 14.15; La20 11.27 5.34 16.12; La22 11.22 1.30 16.23; Cl56 10.41 -1.07 14.43; Cl57 13.17 -1.18 16.49; Cl65 13.00 1.09 13.92; Cl75 10.42 3.31 14.24; Cl76 8.30 1.15 15.89; C94 10.47 3.40 17.77; H95 9.48 2.92 17.75; H96 11.09 2.79 18.45; H97 10.28 4.30 18.37; C98 10.42 -0.43 17.92; H99 9.93 -1.29 17.42; H100 11.22 -0.82 18.57; H101 9.62 -0.06 18.58; C102 13.40 3.37 16.70; H103 13.23 2.50 17.35; H104 14.50 3.38 16.72; H105 13.22 4.21 17.41"}, {"state": "CH₄", "formula": "CH₄", "bonded_neighbours_Å": {"H1": "C2 1.09"}, "bader_charges_e": {"H1": -0.01, "C2": 0.02}}, {"state": "HCl", "formula": "HCl", "bonded_neighbours_Å": {"H1": "Cl2 1.28"}, "bader_charges_e": {"H1": 0.29, "Cl2": -0.29}}, {"state": "the surface without its La atom and 3 Cl", "formula": "La₂₃Cl₆₉", "other_starts_relaxed_by_dft_lie_higher_by_eV": [0.01, 0.19, 0.56], "bonded_neighbours_Å": {"Cl55": "La13 2.77, La14 2.88", "Cl73": "La21 2.77, La20 2.88", "Cl63": "La17 2.80, La16 2.80", "Cl85": "La20 2.76, La16 2.98", "Cl81": "La14 2.76, La17 2.98", "La14": "Cl81 2.76, Cl54 2.85, Cl55 2.88, Cl59 2.89, Cl82 2.90, Cl56 2.90, Cl76 2.94", "La20": "Cl85 2.76, Cl61 2.85, Cl73 2.88, Cl84 2.89, Cl68 2.89, Cl70 2.90, Cl69 2.93", "La16": "9 Cl at 2.80 to 3.09"}, "gap_eV": {"r²SCAN+rVV10": 4.16, "HSE06-D3(BJ)": 5.48}, "dipole_e_Å": 0.16, "positions_Å": "La14 18.58 9.74 15.98; La16 22.20 16.32 14.21; La20 18.58 18.67 15.98; Cl55 17.50 12.23 15.02; Cl63 20.38 14.20 14.05; Cl73 17.50 16.18 15.02; Cl81 20.50 11.62 16.61; Cl85 20.50 16.79 16.61"}, {"state": "La(CH₃)₃", "formula": "LaC₃H₉", "bonded_neighbours_Å": {"La1": "C6 2.46, C2 2.46, C10 2.46"}, "bader_charges_e": {"La1": 1.84, "C2": -0.49, "C6": -0.49, "C10": -0.49}, "homo_lumo_gap_eV": {"r²SCAN+rVV10": 3.45, "HSE06-D3(BJ)": 3.88}, "positions_Å": "La1 9.21 7.34 9.07; C2 6.78 7.14 9.41; H3 6.43 6.11 9.28; H4 6.48 7.46 10.42; H5 6.22 7.76 8.70; C6 10.10 8.51 11.05; H7 10.94 7.97 11.50; H8 10.47 9.51 10.79; H9 9.34 8.63 11.83; C10 9.50 8.90 7.18; H11 8.53 9.24 6.80; H12 10.07 9.79 7.48; H13 10.03 8.45 6.33"}, {"state": "LaCl₃", "formula": "LaCl₃", "bonded_neighbours_Å": {"La1": "Cl3 2.58, Cl4 2.58, Cl2 2.58"}, "bader_charges_e": {"La1": 2.07, "Cl4": -0.69}}]}, "run_times": ["r²SCAN+rVV10 relaxation in our DFT code, with the learned potential PET-MAD choosing the steps, 17 runs (92 to 105 atoms): 38 to 693 s each on 16 vCPUs (AMD EPYC, Intel Xeon).", "r²SCAN+rVV10 single point in our DFT code, with a search for lower electronic states, 17 runs (92 to 105 atoms): 76 to 850 s each on 16 vCPUs (AMD EPYC, Intel Xeon).", "search for low forms with the learned potential PET-MAD and D3(BJ), 9 runs (92 to 105 atoms): 737 to 2,331 s each on 16 vCPUs (AMD EPYC, Intel Xeon).", "search for low forms with the learned potential PET-MAD and D3(BJ) (96 atoms): 1,406 s on 32 vCPUs (AMD EPYC).", "rev-vdW-DF2 single point in our DFT code, with a search for lower electronic states, 5 runs (92 to 105 atoms): 58 to 373 s each on 16 vCPUs (AMD EPYC, Intel Xeon).", "RPBE single point in our DFT code, with a search for lower electronic states, 5 runs (92 to 105 atoms): 40 to 124 s each on 16 vCPUs (AMD EPYC, Intel Xeon).", "HSE06-D3(BJ) single point in our DFT code, with a search for lower electronic states, 3 runs (92 to 96 atoms): 18 to 22 s each on one H200.", "ωB97M-V single point in our DFT code, with a search for lower electronic states, 3 runs (96 to 105 atoms): 46 to 66 s each on one H100.", "HSE06-D3(BJ) single point in our DFT code, with a search for lower electronic states, 2 runs (102 to 105 atoms): 578 to 1,029 s each on 16 vCPUs (AMD EPYC, Intel Xeon).", "a run of our DFT code that needed more memory, 2 runs (102 to 105 atoms): 1,411 to 1,490 s each on 16 vCPUs (Intel Xeon 6975P-C).", "search for a molecule's low forms with the learned potential OrbMol-v2, 4 runs (2 to 13 atoms): 9 to 26 s each on 8 vCPUs (AMD EPYC).", "r²SCAN+rVV10 relaxation of a molecule in our DFT code, with the learned potential OrbMol-v2 choosing the steps, 4 runs (2 to 13 atoms): 12 to 27 s each on 16 vCPUs (AMD EPYC).", "r²SCAN+rVV10 single point of a molecule in our DFT code, with a search for lower electronic states, 4 runs (2 to 13 atoms): 34 to 58 s each on 8 vCPUs (AMD EPYC).", "rev-vdW-DF2 single point of a molecule in our DFT code, with a search for lower electronic states, 4 runs (2 to 13 atoms): 21 to 30 s each on 8 vCPUs (AMD EPYC).", "RPBE single point of a molecule in our DFT code, with a search for lower electronic states, 4 runs (2 to 13 atoms): 9 to 17 s each on 8 vCPUs (AMD EPYC).", "HSE06-D3(BJ) single point of a molecule in our DFT code, with a search for lower electronic states, 3 runs (2 to 5 atoms): 17 to 31 s each on 8 vCPUs (AMD EPYC).", "ωB97M-V single point of a molecule in our DFT code, with a search for lower electronic states, 3 runs (2 to 5 atoms): 60 to 78 s each on 8 vCPUs (AMD EPYC).", "ωB97M-V single point in our DFT code, with a search for lower electronic states, 2 runs (92 atoms): 45 to 48 s each on one H200.", "HSE06-D3(BJ) single point of a molecule in our DFT code, with a search for lower electronic states (13 atoms): 13 s on one H200.", "ωB97M-V single point of a molecule in our DFT code, with a search for lower electronic states (13 atoms): 29 s on one H200.", "r²SCAN+rVV10 single point of the bulk crystal in our DFT code, with a search for lower electronic states (8 atoms): 7 s on 16 vCPUs (AMD EPYC).", "rev-vdW-DF2 single point of the bulk crystal in our DFT code, with a search for lower electronic states (8 atoms): 5 s on 16 vCPUs (AMD EPYC).", "RPBE single point of the bulk crystal in our DFT code, with a search for lower electronic states (8 atoms): 5 s on 16 vCPUs (AMD EPYC).", "HSE06-D3(BJ) single point of the bulk crystal in our DFT code, with a search for lower electronic states (8 atoms): 97 s on 16 vCPUs (AMD EPYC).", "ωB97M-V single point of the bulk crystal in our DFT code, with a search for lower electronic states (8 atoms): 18 s on one H200."]}